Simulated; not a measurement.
{"property": "formation energy and charge levels of a defect in a 2D semiconductor or insulator", "host": "monolayer antimonene (buckled honeycomb)", "formula": "Sb", "defect": "O on a site of Sb beside a vacancy on a site of Sb", "symbol": "O_Sb–v_Sb", "series": ["Atoms on a site of Sb, beside a vacancy on a site of Sb, in monolayer antimonene, with what is put in changing", "Monolayers with O on the site of an atom beside a vacancy on the site of an atom, with the host changing"], "method": "Plane-wave PAW DFT in our DFT code, on a free-standing monolayer that repeats only in its plane, with no symmetry and no vibrations. r²SCAN+rVV10 made 77 rough relaxations in a cell of 24 sites at one k-point, from different sites, remade bonds, random moves and net spins, and from the lowest neutral shapes among 120 relaxations in a learned potential. The search had no starts from the learned potential PET-MAD. In 3,051 other cases its starts gave a neutral form over 0.1 eV (4% of a typical gap) below the other first starts' in 1.0%, and such a form of another defect in 2.4%. That test covered only neutral states. r²SCAN+rVV10 relaxed the lowest few at each charge in the main cell of 72 sites at Γ, and HSE06, which has no dispersion here, relaxed the lowest few of those, and each charge's shape at the next. r²SCAN+rVV10 also tried HSE06's lowest. rev-vdW-DF2 relaxed only r²SCAN+rVV10's lowest, or failing that HSE06's. Each of these three functionals has its own lattice, which is held. Forces were brought under 0.025 eV/Å. The charges from −2 to +2 were tried. The screened hybrid is a single point on HSE06's structure. It is r²SCAN with a share of exact exchange that follows the sheet's calculated screening, from 7% at short range to 100% at long range. Spin–orbit coupling is only in the values that name it, which are single points with any moment along the normal. Each listed charge's lowest state in the main cell was tested by our DFT code's search for lower electronic states. A charged cell is corrected to a lone defect by our own form of the dielectric-slab correction (after Komsa and others, Phys. Rev. X 4, 031044), with r²SCAN+rVV10's static polarisabilities and the far atoms' potentials. VASP 6.6.1 repeated r²SCAN+rVV10's structures as single points.", "lab_check_and_known_error": "This kind missed its lab check for levels, sites and ionisation energies, and passed it for the type of doping. The levels were measured by tunnelling in Mo and W dichalcogenides on substrates, while these sheets are free, and are themselves uncertain by 0.1 to 0.35 eV. With spin–orbit shifts added, HSE06's one-electron levels missed 21 measured depths by 0.30 eV on average (14% of the gap, against a mark of 10%), mostly by being shallower, and ordered 87% of clearly different pairs rightly. Its charge transition levels missed 12 by 0.29 eV (15%), the screened hybrid's by 0.27 (14%), and both ordered only 55% rightly. HSE06 had the measured type of doping in 24 of 26 cases, and the site, shape or spin in 10 of 14, some of them measured on thicker crystals, and two hosts' ionisation energies missed by 3% on average. Before doubtful measurements were set aside those were 25 of 29, 10 of 15 and, for three hosts, 6%. No formation energy was checked against a measurement. In r²SCAN+rVV10, and mostly in Mo and W dichalcogenides, a cell about twice as large moved formation energies and levels by 0.02 eV on average (under 1% of the mean energy or gap), though a shallow carrier's can move by 0.2. In that functional VASP repeated 49 formation energies to 0.02 eV on average (0.7% of their mean size), and 99 levels to under 0.01 eV (0.3% of the gap). In 59 cases from across this kind, a search with three times the starts found an HSE06 state that was over 0.1 eV lower (4% of a typical gap) at 10 of 195 charges, by up to 0.85 eV, though at none in a Mo or W dichalcogenide.", "definitions": "A defect counts as named while its guests stay near their sites and no other atom leaves its own by most of a bond. Other defects of the same atoms, such as swaps, weren't searched in full. Charge transition levels are thermodynamic, between the lowest shapes and spins found at each charge, and include the weakly screened energy of charging a sheet in vacuum. Of the band gaps, only the screened hybrid's and G₀W₀'s have that energy too, so a level just beyond another method's edge (a negative depth) can be inside a free sheet's gap. The screened hybrid's depths can be a few tenths of an eV too large, as its gap is mostly wider than G₀W₀'s and lacks spin–orbit coupling. A substrate or a dielectric would narrow the gap, and make donors and acceptors shallower. A carrier spreads over the cell if its mean weight on the outer half of the atoms is over 60% of that on all. A charge that is only such a carrier isn't counted, and a method that doesn't hold a charge has no value for its levels. A defect that is positive at mid-gap acts as a donor, and one that is negative as an acceptor, while a neutral one may still be a deep trap. There two charges are given where a level lies within 0.1 eV, and a neutral defect's spread carrier counts as given up. The screening length is 2π times the in-plane polarisability. One-electron levels are Kohn–Sham eigenvalues above that method's valence band, aligned by the far atoms with no charge correction. They're among the ten bands on either side of the last filled one, less those that spread over the cell. Without spin or spin–orbit coupling each holds two electrons. HSE06's solid reservoirs have r²SCAN+rVV10's cells, which are scaled to its own minimum unless they hold layers, chains or molecules. In a limit that is rich in one of the host's elements, the monolayer sets the other's, and no further compound is considered. A method in which the monolayer is unstable against its elements has no such limits. Heights count from the bent sheet, and nearest atoms are in Å from the defect's middle, with z along the normal. Moments are Hirshfeld's. A small v is a vacancy.", "notes": ["At the charge +2, r²SCAN+rVV10 didn't hold a further hole at the defect.", "At the charge +1, HSE06 didn't hold a further hole at the defect.", "At the charge -2, HSE06 didn't hold a further electron at the defect.", "In HSE06 the charge -1 is stable over less than 0.15 eV, which is within the method's error."], "host_values": {"lattice_constants_Å": {"HSE06": [4.08], "r²SCAN+rVV10": [4.071], "rev-vdW-DF2": [4.098]}, "bonds_in_HSE06_Å": {"Sb–Sb": [2.85]}, "band_gap_eV": {"HSE06": 1.8, "screened hybrid": 2.53, "r²SCAN+rVV10": 1.5, "rev-vdW-DF2": 1.22, "r²SCAN+rVV10 with spin–orbit coupling": 1.23, "G₀W₀ from r²SCAN, on HSE06's structure": 2.48}, "valence_band_from_the_vacuum_eV": {"HSE06": -5.24, "screened hybrid": -5.63, "r²SCAN+rVV10": -5.07, "rev-vdW-DF2": -4.96, "r²SCAN+rVV10 with spin–orbit coupling": -4.8}, "static_screening_length_in_r²SCAN+rVV10_Å": 31.1}, "formation_energy_when_neutral_eV": {"caution": "Some of these results are doubtful; see the notes after them.", "from O₂ gas and solid Sb (R-3m)": {"HSE06": -0.04, "r²SCAN+rVV10": -0.44, "rev-vdW-DF2": -0.68}, "with Sb from the monolayer itself": {"HSE06": 0.07, "r²SCAN+rVV10": -0.06, "rev-vdW-DF2": -0.28}, "notes_on_the_results": {"caution": ["The defect overlaps its images, so this value depends on the cell's size. In r²SCAN+rVV10 it moves by +0.23 eV from Γ to the zone's boundary."]}}, "energy_to_part_it_into_its_two_neutral_defects_eV": {"HSE06": 1.53, "r²SCAN+rVV10": 1.4, "rev-vdW-DF2": 1.4}, "charge_with_the_Fermi_level_at_mid_gap": {"HSE06": "0", "screened hybrid": "0", "r²SCAN+rVV10": "0", "rev-vdW-DF2": "0"}, "charges_stable_within_the_gap": {"HSE06": [0, -1], "screened hybrid": [0, -1]}, "charge_transition_levels": [{"transition": "(0/-1)", "caution": "Some of these results are doubtful; see the notes after them.", "from_the_vacuum_eV": {"HSE06": -3.54, "screened hybrid": -3.61, "r²SCAN+rVV10": -3.56, "rev-vdW-DF2": -3.55, "r²SCAN+rVV10 with spin–orbit coupling": -3.56}, "above_the_valence_band_eV": {"HSE06": 1.71, "screened hybrid": 2.02, "r²SCAN+rVV10": 1.51, "rev-vdW-DF2": 1.4, "r²SCAN+rVV10 with spin–orbit coupling": 1.24}, "below_the_conduction_band_eV": {"HSE06": 0.09, "screened hybrid": 0.51, "r²SCAN+rVV10": -0.01, "rev-vdW-DF2": -0.18, "r²SCAN+rVV10 with spin–orbit coupling": -0.01}, "notes_on_the_results": {"caution": ["The defect overlaps its images, so this value depends on the cell's size. In r²SCAN+rVV10 it moves by -0.13 eV from Γ to the zone's boundary."]}}], "agreement_of_the_methods": "HSE06, r²SCAN+rVV10 and rev-vdW-DF2 agree on the sign of the formation energy from the elements, and span 0.64 eV, or 94% of the largest. HSE06, screened hybrid, r²SCAN+rVV10 and rev-vdW-DF2 agree on its charge at mid-gap. From the vacuum, the 4 functionals' (0/-1) levels span 0.07 eV, or 4% of HSE06's gap.", "states": [{"charge": 0, "method": "HSE06", "net_spin_μB": 0, "structure": "One O lies 0.80 Å inwards and 0.72 Å sideways from a site of Sb, with 2 Sb at 2.00 Å. A site of Sb is empty, and around it Sb–Sb is 3.06 Å, against 4.08 Å in the perfect sheet. Around a taken site of Sb, Sb–Sb has closed from 4.08 to 3.43 Å. The two sites are 2.85 Å apart. Of the host's atoms, these have drawn together: Sb–Sb from 4.08 to 3.06 Å.", "Bader_charges_e": ["O -1.24"], "one_electron_levels_in_the_gap_eV": {"HSE06": ["1.58: empty, 100% on Sb"], "r²SCAN+rVV10 with spin–orbit coupling": ["0.99 (×2): empty"]}, "nearest_atoms": ["O 1.33 0.77 0.05", "Sb 2.73 -0.40 -0.77", "Sb 1.02 2.56 -0.77", "Sb -1.71 -2.75 0.85", "Sb -3.24 -0.10 0.85", "Sb -3.11 2.31 -0.79", "Sb 0.45 -3.85 -0.79", "Sb 4.87 0.52 0.89", "Sb 2.88 3.96 0.88", "Sb -1.15 3.58 0.86", "Sb 2.53 -2.78 0.86", "Sb -3.49 -4.24 -0.78", "Sb -5.42 -0.90 -0.78", "Sb 4.96 2.87 -0.72"], "next_states_found": [{"higher_by_eV": {"HSE06": 0.2}, "net_spin_μB": 0, "structure": "One Sb lies 0.16 Å beyond the sheet's outer plane of atoms, in a hollow, with 3 Sb at 2.89, 2.95 and 3.00 Å. One O lies 0.80 Å inwards and 0.70 Å sideways from a site of Sb, with 2 Sb at 2.00 Å. A site of Sb is empty. Around a taken site of Sb, Sb–Sb has closed from 4.08 to 3.44 Å. A site of Sb is empty, and around it Sb–Sb is 4.27 Å, against 4.08 Å in the perfect sheet. The sheet bends by 0.3 Å across the cell."}]}, {"charge": -1, "method": "HSE06", "net_spin_μB": 1, "structure": "One O lies 0.73 Å inwards and 0.68 Å sideways from a site of Sb, with 2 Sb at 2.00 Å. A site of Sb is empty, and around it Sb–Sb is 3.59 Å, against 4.08 Å in the perfect sheet. Around a taken site of Sb, Sb–Sb has closed from 4.08 to 3.42 Å. The two sites are 2.85 Å apart. The sheet bends by 0.2 Å across the cell.", "largest_moments_μB": ["Sb 0.35", "Sb 0.35"], "Bader_charges_e": ["O -1.24"], "one_electron_levels_in_the_gap_eV": {"HSE06": ["0.14: up, filled, 99% on Sb", "1.09: up, filled, 100% on Sb", "0.59: down, filled, 99% on Sb"], "r²SCAN+rVV10 with spin–orbit coupling": ["0.22: filled", "0.80: filled"]}, "charge_correction_eV": 0.61, "nearest_atoms": ["O 1.32 0.76 0.11", "Sb 2.66 -0.44 -0.76", "Sb 0.95 2.53 -0.75", "Sb -1.53 -2.95 0.78", "Sb -3.33 0.16 0.78", "Sb 4.84 0.49 0.86", "Sb 2.84 3.95 0.86", "Sb 2.55 -2.84 0.86", "Sb -1.19 3.63 0.86", "Sb 0.57 -4.05 -0.80", "Sb -3.22 2.52 -0.80", "Sb -3.37 -4.24 -0.91", "Sb -5.37 -0.80 -0.91", "Sb 4.93 2.85 -0.73"]}], "lowest_neutral_shapes_of_the_search": [{"method": "r²SCAN+rVV10, roughly, in the small cell", "above_the_lowest_eV": 0.0, "net_spin_μB": 0, "structure": "One O lies 0.75 Å inwards and 0.65 Å sideways from a site of Sb, with 2 Sb at 2.01 Å. A site of Sb is empty, and around it Sb–Sb is 3.16 Å, against 4.07 Å in the perfect sheet. Around a taken site of Sb, Sb–Sb has closed from 4.07 to 3.45 Å. The two sites are 2.85 Å apart. Of the host's atoms, these have drawn together: Sb–Sb from 4.07 to 3.16 Å."}, {"method": "r²SCAN+rVV10, roughly, in the small cell", "above_the_lowest_eV": 0.35, "net_spin_μB": 0, "structure": "One Sb lies 0.13 Å beyond the sheet's outer plane of atoms, with 3 Sb at 2.88, 2.92 and 3.11 Å. One O lies 0.77 Å inwards and 0.63 Å sideways from a site of Sb, with 2 Sb at 2.01 Å. A site of Sb is empty. Around a taken site of Sb, Sb–Sb has closed from 4.07 to 3.47 Å. A site of Sb is empty, and around it Sb–Sb is 4.12 Å, against 4.07 Å in the perfect sheet."}], "run_times": ["r²SCAN+rVV10 single point in our DFT code (24 atoms): 11 s on 4 vCPUs (AMD EPYC).", "r²SCAN+rVV10 rough relaxations of the search, up to eight in turn, in our DFT code, 17 runs (23 atoms): 56 to 794 s each on 4 vCPUs (AMD EPYC 9755).", "relaxations with a learned potential, and not DFT (23 atoms): 2 s on one shared H100.", "r²SCAN+rVV10 single point in our DFT code, 4 runs (71 to 72 atoms): 57 to 243 s each on 16 vCPUs (AMD EPYC, AMD EPYC 9755, Intel Xeon).", "r²SCAN+rVV10 relaxation in our DFT code, 7 runs (71 atoms): 241 to 987 s each on 16 vCPUs (AMD EPYC 9755, Intel Xeon 6975P-C).", "HSE06 single point in our DFT code (72 atoms): 11 s on one H200.", "HSE06 relaxation in our DFT code, 9 runs (71 atoms): 17 to 74 s each on one H100.", "HSE06 search for a lower electronic state in our DFT code, 2 runs (71 atoms): 41 to 44 s each on one H100.", "r²SCAN+rVV10 search for a lower electronic state in our DFT code, 2 runs (71 atoms): 571 to 605 s each on 16 vCPUs (AMD EPYC 9755).", "screened hybrid single point in our DFT code (72 atoms): 38 s on one H200.", "screened hybrid single point with a search for a lower electronic state in our DFT code, 2 runs (71 atoms): 59 to 124 s each on one H100.", "rev-vdW-DF2 single point in our DFT code (72 atoms): 94 s on 16 vCPUs (Intel Xeon).", "rev-vdW-DF2 relaxation with a search for a lower electronic state in our DFT code, 2 runs (71 atoms): 205 to 835 s each on 16 vCPUs (AMD EPYC 9755).", "r²SCAN+rVV10 spin–orbit single point in our DFT code (72 atoms): 11 s on one H200.", "r²SCAN+rVV10 spin–orbit single point with a search for a lower electronic state in our DFT code, 2 runs (71 atoms): 13 to 34 s each on one H100."]}